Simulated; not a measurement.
{"formula": "Sr7Mn7O20", "space_group": "P2/m", "property": "orbital make-up of the electronic states", "method": {"name": "r²SCAN+U (U = 1.7 eV on Mn), with Löwdin's projections of the states", "program": "our DFT code", "known_error": "In our tests on eleven compounds of Cr to Ni, VASP's U, which acts on other orbitals than our DFT code's, gave the d states 1 to 9 points more of the valence edge, in one made the lowest empty state another band's, and moved the d states' centre up by up to 0.4 eV and the anion's p down by up to 0.6 in the five where those were compared, while another choice of orbitals often changes a share by 10 to 60% of itself."}, "notes": ["Our DFT code projects the states on free atoms' orbitals, made orthogonal by Löwdin's method, and our own script averages over energy, so counts and shares are approximate.", "A shell's centre is the mean energy of the middle 80% of its filled states, over all its element's atoms, and its marks are the means around their 10% and 90% points. Its count includes its share of the bonds, so a formally empty shell has one too.", "What a shell has below the lowest energy that is counted, as in the 2s bands of N, O and F, is left out, so its count can be short.", "Energies are from the valence-band top, and states are counted down to −12 eV. A shell may have gaps between its marks, so its centre is a mean and needn't be a level. Weight in a distant band can pull a mark far out, and the centre too.", "The U lowers the filled states of the shell that it acts on and raises the empty ones, so these figures depend on its size.", "The shares of the highest filled and the lowest empty state are means over any states that are degenerate with them. Those within 0.3 eV can differ, since a flatter band nearby can outweigh that state.", "The rest of the states lies in shells that aren't named, such as most elements' outer s, or in no orbital, as between the atoms. Most metals' empty p shells aren't projected on, so their neighbours' counts and shares take in part of that weight.", "The empty d shell of Sr is projected on for the shares, and not for the counts.", "The d shell of Sr is wide enough to take in part of the neighbours' states, so its weight in the filled states can be too high.", "The remaining notes are on the crystal's structure and ground state.", "In our tests on oxides, the gap in r²SCAN with a U missed measured ones by 0.5 eV on average, and was about as often too wide as too narrow.", "r²SCAN+U can choose the wrong magnetic order, or give one to a crystal that really has none."], "caution": "The crystal's structure or ground state is in some doubt; see the notes after the results.", "structure": {"cell": {"a": 8.52, "b": 3.798, "c": 12.201, "beta": 98.78}, "sites": [["Sr", "1a", 0, 0, 0], ["Sr", "2m", 0.1449, 0, 0.7164], ["Sr", "2m", 0.2668, 0, 0.4222], ["Sr", "2m", 0.4263, 0, 0.1415], ["Mn", "1f", 0, 0.5, 0.5], ["Mn", "2n", 0.1405, 0.5, 0.2133], ["Mn", "2n", 0.2865, 0.5, 0.9291], ["Mn", "2n", 0.4289, 0.5, 0.6443], ["O", "1c", 0, 0, 0.5], ["O", "1e", 0.5, 0.5, 0], ["O", "2m", 0.1391, 0, 0.2157], ["O", "2m", 0.2854, 0, 0.9309], ["O", "2m", 0.4386, 0, 0.624], ["O", "2n", 0.0543, 0.5, 0.3543], ["O", "2n", 0.0703, 0.5, 0.862], ["O", "2n", 0.2202, 0.5, 0.0796], ["O", "2n", 0.2219, 0.5, 0.5595], ["O", "2n", 0.3513, 0.5, 0.2976], ["O", "2n", 0.355, 0.5, 0.7891]], "relaxed_in": "r²SCAN+U (U = 1.7 eV on Mn)", "starting_structure": "a calculated one from the Materials Project"}, "values": {"filled_shells": {"Mn 3d": {"electrons_per_atom": 4.8, "centre_eV": -4.03, "lower_mark_eV": -5.5, "upper_mark_eV": -1.0}, "O 2p": {"electrons_per_atom": 5.1, "centre_eV": -2.52, "lower_mark_eV": -5.2, "upper_mark_eV": -0.6}}, "shares_within_0.3_eV_of_the_valence_band_top_percent": {"O 2p": 89, "Mn 3d": 7, "Sr 4d": 1, "the rest": 2}, "shares_within_0.3_eV_of_the_conduction_band_bottom_percent": {"Mn 3d": 59, "O 2p": 33, "Sr 4d": 1, "the rest": 8}, "shares_of_the_highest_filled_state_percent": {"O 2p": 99, "the rest": 1}, "shares_of_the_lowest_empty_state_percent": {"Mn 3d": 58, "O 2p": 31, "Sr 4d": 2, "the rest": 9}}, "ground_state": {"method": "r²SCAN+U", "program": "our DFT code", "energy_above_hull_meV_per_atom": 23, "magnetic_order": "antiferromagnetic"}, "notes_on_the_results": {"notes": ["The remaining notes are on the crystal's structure and ground state.", "The electrons with a U may settle in several states, and this is the lowest that a search found in this cell."]}, "run_times": {"this_property": ["Our DFT code, r²SCAN+U single point with density of states, 2 runs (68 atoms, 4×4×4 k-mesh, 448-point k-mesh for the density of states, spin-polarised): 12 to 13 min each on 16 vCPUs (AMD EPYC).", "Of these, the runs added for the analysis of the shells (methods run: r²SCAN+U) used 3.4 vCPU-hours.", "Of these, the runs added for the analysis of the band edges (methods run: r²SCAN+U) used 3.2 vCPU-hours.", "A calculation may also rest on runs that weren't added for it."]}}